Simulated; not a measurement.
{"formula": "Tl2PdI2Br2", "space_group": "Pmm2", "property": "refractive index and optical absorption", "method": {"name": "r²SCAN+rVV10 by independent particles, moved to HSE06's gap, without excitons, local fields, phonons or spin–orbit coupling", "program": "dft", "known_error": "In our tests on 54 crystals with direct gaps over 1.2 eV, it missed the refractive index measured below the gap by 3% on average, while Abbe numbers were about a quarter too high, and absorption near the edge was often only half the measured."}, "notes": ["If p, d or f levels of Tl and I form a band edge, spin–orbit coupling mixes them, which can brighten a weak or forbidden transition, though not one that parity forbids, and can shrink the spread between polarisations.", "The onsets share the error of HSE06's gap. In our tests on nine compounds of Pd, Pt or Ir without moments, none an oxide, fluoride or chloride, HSE06 missed the measured gap by 0.3 eV on average, either way.", "In our tests on five halides of Tl or Pb, HSE06's gap with the coupling was 0.4 to 1.0 eV narrower than the measured one.", "Coordinates of k are in the reciprocal axes of the conventional cell."], "caution": "Some of these results are doubtful; see the notes after them.", "values": {"refractive_index_at_long_wavelengths": 2.28, "electronic_permittivity": 5.18, "refractive_index_at_589_nm": 2.47, "refractive_index_at_589_nm_by_polarisation": {"along a": 2.2, "along b": 2.63, "along c": 2.55}, "birefringence_at_long_wavelengths": 0.277, "birefringence_at_589_nm": 0.436, "abbe_number": null, "onset_of_direct_absorption_at_1_per_μm_eV": 2.36, "onset_above_band_gap_eV": 1.05, "onset_of_direct_absorption_at_10_per_μm_eV": 2.88, "direct_absorption_at_589_nm_per_μm": 0.62, "efficiency_of_an_ideal_solar_cell_0.5_μm_thick_by_direct_absorption_percent": 10.9}, "structure": {"cell": {"a": 4.346, "b": 7.659, "c": 7.642}, "sites": [["Tl", "1a", 0, 0, 0], ["Tl", "1b", 0, 0.5, 0.4511], ["Pd", "1c", 0.5, 0, 0.4744], ["I", "2h", 0.5, 0.2401, 0.7149], ["Br", "2h", 0.5, 0.2297, 0.2442]], "relaxed_in": "r²SCAN+rVV10", "starting_structure": "a calculated one from the Open Quantum Materials Database"}, "ground_state": {"method": "r²SCAN+rVV10", "program": "dft", "energy_above_hull_meV_per_atom": 57, "magnetic_order": "none"}, "notes_on_the_results": {"notes": ["Every transition is moved up by 0.73 eV, which makes the least direct gap 1.70 eV, as in HSE06. The band gap in HSE06 is 1.31 eV, and without phonons nothing is absorbed between the two.", "The transition across r²SCAN+rVV10's least direct gap, at a point near k = (0.13, 0.5, 0.5), is forbidden or nearly so: its Kane energy 2|p|²/m is under 0.01 eV. The first transition at that point whose mean Kane energy is 1 eV or more lies 2.31 eV higher.", "Direct absorption that is under 1 per μm, but can still matter in a thick piece, begins at the least direct gap of 1.70 eV.", "Some polarisation reaches 1 per μm at 2.09 eV, and at 4.08 eV all of them do, a spread of 1.99 eV. By axis, it is first reached at 4.08 eV along a, 2.09 eV along b and 2.58 eV along c.", "Up to 9 eV, the mean ε₂, smoothed by 0.1 eV, has peaks of 2.2 at 3.0 eV and 7.8 at 5.1 eV.", "Light of 589 nm lies above the direct gap, so the index there is the real part of a complex one, which we haven't tested and which can change fast with the wavelength. The mean index rises by 0.1782 from 656 to 486 nm, for an Abbe number of 8.2, which doesn't count, since the crystal absorbs at or near those wavelengths.", "Sunlight (AM1.5G) offers 35.7 mA/cm² above the band gap of 1.31 eV, of which a film 500 nm thick on a mirror, with no reflection at its front, absorbs 12.1 by direct transitions. With only the radiative loss of a perfect absorber with that gap, a film's efficiency would be 10.9%. With so indirect a gap a real film also absorbs with a phonon's help, as silicon does, and could be far more efficient.", "Spin–orbit coupling, which is left out, narrows the least direct gap by 0.19 eV, and may move the onsets by as much. The absorption at 589 nm could then be much stronger.", "The remaining notes are on the crystal's structure and ground state.", "In our tests on compounds of Rh, Ir, Pd, Pt or Au with oxygen or a halogen, so narrow a gap in r²SCAN+rVV10 was typically 45 to 65% narrower than HSE06's, which may itself be too wide."]}, "run_times": {"this_property": ["HSE06 single point with band energies (7 atoms, 54 k-points, bands at 5 k-points): 20 s on 16 vCPUs (Intel Xeon).", "r²SCAN+rVV10 single point with independent-particle optics (7 atoms, 128 k-points, 95 bands, k·p interpolation between the k-points): 96 s on 4 vCPUs (Intel Xeon).", "r²SCAN+rVV10 single point with independent-particle optics (7 atoms, 128 k-points, 1 k-point for the optics, 18 empty bands): 42 s on 4 vCPUs (Intel Xeon).", "Together these used 15 vCPU-minutes."]}}